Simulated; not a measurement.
{"material": "amorphous SiO₂/largely crystalline HfO₂ with an oxide layer of 75% Sr and 25% Ge", "family": "dipole layers between amorphous silica and largely crystalline hafnia", "design": {"dopant": "Ge", "codopant": "Sr", "share": 75}, "added_cations_1e14_per_cm2": {"Ge": 1.81, "Sr": 5.44}, "method": "Learned potentials made this structure. NEP89 quenched the two films, and PET-MAD relaxed them, and then, with every mass set to 25 u, melted the middle of the stack at 5000 K, held it at 3200 K for 4.5 ps, cooled it to 1400 K in 9 ps and then to 100 K, and relaxed it. r²SCAN at 500 eV (PAW, Γ point, dipole correction) then relaxed it for up to 12 steps, towards 0.12 eV/Å. Atoms tagged 0 stayed where the potentials put them, and those tagged 2 moved as one body. The undoped stacks' and crystalline oxides' values were calculated beforehand in the DFT code, with the same PAW files. A threshold shift is the vacuum step of a blank, which is the same stack with a layer of HfO₂, less this stack's.", "check_against_measurements": "This method missed its check: for six elements, differences between mean shifts were 0.32 V off, where 0.25 was allowed and predicting no change gives 0.44. That supports a large change's direction, and not its size. The other quantities are unchecked. No measured shift was compared for Ge. Measured with Sr alone, in other stacks: the most negative of five caps of unknown dose (Kirsch et al., Applied Physics Letters, 2008), whose shifts were 0.25 to 0.6 V in size (Sivasubramani et al., VLSI Symposium 2007).", "limits": "There is no silicon channel, gate metal or fixed charge, and the layer was put at the interface by hand. The potentials have no explicit long-range electrostatics. PET-MAD's energies favour large dipoles more than r²SCAN's do, so it probably exaggerates differences between layers. The slab's free faces can set its gap. The melt's height is fixed by an assumed volume for each oxide, which the added thickness mostly repeats.", "note": "This is one small glass. Its step scatters from glass to glass by 0.6 to 1.2 V, depending on the layer, so only the mean of many is a prediction. A state's shares are as the DFT code divides it among the atoms, and another division would give other shares.", "zero_of_the_shifts": "The blank only adds HfO₂ to HfO₂, which should shift nothing, yet its vacuum step lies 0.26 ± 0.05 V from that of the stack with no layer, for an unknown cause. So the zero of these shifts is unsure by about that much, and those from the blank were mostly more negative than the measured ones.", "threshold_shift_of_all_cells_V": {"mean": -0.923, "standard_error": 0.083, "cells": 128, "mean_from_the_stack_with_no_layer": -0.659}, "r2SCAN": {"vacuum_step_hafnia_less_silica_eV": 0.764, "slab_gap_eV": 3.186, "highest_filled_state_shares": {"O": 0.96, "Si": 0.0, "Hf": 0.04, "Ge": 0.0, "Sr": 0.0}, "lowest_empty_state_shares": {"O": 0.68, "Si": 0.24, "Hf": 0.01, "Ge": 0.0, "Sr": 0.07}, "threshold_shift_V": -2.709, "largest_force_left_eV_per_angstrom": 0.103, "dopants": {"Ge": {"effective_coordination_number": 4.44, "oxygen_bond_angstrom": 1.789, "share_of_its_oxygens_on_Si": 0.25, "share_of_its_oxygens_on_Hf": 0.5}, "Sr": {"effective_coordination_number": 4.24, "oxygen_bond_angstrom": 2.461, "share_of_its_oxygens_on_Si": 0.53, "share_of_its_oxygens_on_Hf": 0.42}}, "Si_O_Si_bridges": 43, "oxygens_on_one_Si": 10, "O_O_bonds": 0}, "structure_from_the_learned_potentials": {"cell_angstrom": [10.5, 10.5, 29.0], "elements": "O O O O O Si Si O Si Si Si Si O O O O O O Si O O O Si O Si Si O Si Si O O O O O O Si O O O O Si O O O O Si Si Si O O O Si Si Si O O O O O O O Si O O O Si O O Si Si O O Hf Hf O Hf Hf O Hf O O O O O Hf O O O O Hf O O Hf Hf Hf Hf Hf O Hf O O Hf Hf O O O O O O O O Hf O O Hf O Hf O O O O O Hf O O Hf O O O O O Hf O O O O Hf O Hf O O O Hf O O O Ge Sr O O Sr O O O Ge Sr Sr O Sr Sr O O", "tags": "111000101010110100111100010011000101110011101011010100111101110001110000212121122211121111122121111122212111222222222221211111122122211121121222111111111111111111", "positions_angstrom": [[7.67, 0.532, 9.953], [1.07, 9.883, 12.156], [7.685, 6.725, 12.384], [3.056, 2.138, 5.219], [9.836, 2.84, 7.511], [6.588, 8.017, 8.468], [9.322, 6.722, 12.501], [6.633, 6.939, 7.264], [2.729, 8.131, 9.285], [5.746, 5.693, 6.776], [6.056, 3.4, 11.219], [9.728, 3.36, 5.957], [9.744, 9.473, 10.228], [10.244, 2.838, 11.783], [7.892, 8.933, 8.314], [6.129, 0.201, 12.083], [4.562, 0.267, 6.386], [6.863, 2.815, 7.452], [6.475, 6.533, 11.355], [2.488, 2.729, 11.38], [7.316, 2.5, 11.731], [6.537, 7.353, 9.954], [1.737, 2.535, 6.052], [1.404, 1.349, 7.128], [3.181, 6.99, 6.632], [0.61, 6.001, 10.007], [0.522, 5.616, 8.461], [4.098, 9.515, 7.253], [9.98, 9.651, 11.838], [3.463, 1.764, 15.3], [2.936, 9.624, 8.404], [5.341, 8.984, 8.142], [10.031, 4.957, 6.082], [1.219, 4.593, 10.492], [1.696, 6.51, 6.23], [0.916, 3.005, 10.788], [3.684, 8.152, 10.603], [2.504, 7.538, 12.846], [3.284, 7.019, 8.266], [5.412, 4.876, 8.137], [3.286, 3.906, 12.251], [0.726, 1.924, 9.54], [6.435, 4.944, 11.018], [1.871, 3.975, 6.821], [4.808, 3.256, 12.246], [6.883, 3.196, 5.857], [3.645, 7.014, 11.851], [6.832, 1.958, 16.442], [3.531, 8.483, 6.13], [5.219, 7.047, 12.271], [0.426, 2.668, 5.096], [2.063, 9.105, 13.322], [5.512, 3.273, 8.252], [0.095, 1.511, 8.084], [9.863, 6.269, 11.012], [9.677, 5.885, 13.818], [1.376, 7.481, 9.929], [9.629, 8.309, 12.657], [6.562, 4.777, 5.727], [2.694, 4.019, 13.729], [8.872, 0.306, 12.297], [8.683, 10.061, 9.144], [9.449, 0.382, 7.986], [4.343, 6.039, 6.052], [8.344, 2.953, 5.249], [7.483, 0.837, 11.551], [5.504, 2.785, 9.797], [1.254, 8.867, 14.655], [0.892, 5.282, 6.922], [4.426, 1.811, 6.01], [4.299, 2.592, 7.433], [5.72, 2.302, 5.162], [7.439, 1.829, 23.473], [0.386, 0.948, 19.816], [2.186, 0.686, 23.893], [0.5, 6.246, 19.826], [3.938, 1.836, 23.473], [5.718, 10.158, 20.332], [9.192, 8.649, 18.375], [2.183, 5.939, 23.901], [0.436, 3.089, 21.894], [9.186, 8.379, 23.842], [5.703, 4.864, 20.253], [2.096, 4.782, 20.202], [4.011, 1.047, 19.971], [5.691, 0.685, 23.896], [3.43, 9.94, 13.237], [3.908, 4.855, 18.383], [9.328, 8.343, 16.391], [7.431, 0.743, 19.77], [0.279, 10.097, 18.327], [0.433, 5.614, 22.086], [3.934, 7.089, 23.471], [2.225, 8.926, 18.531], [9.186, 9.747, 22.364], [5.57, 3.71, 18.454], [7.415, 6.183, 19.812], [5.733, 2.119, 19.706], [9.174, 3.511, 18.725], [7.459, 4.706, 18.358], [9.184, 5.937, 23.904], [0.435, 1.832, 23.474], [5.687, 9.75, 22.368], [4.234, 10.286, 18.392], [5.686, 5.941, 23.9], [2.212, 10.064, 20.211], [7.453, 7.355, 18.105], [0.341, 2.346, 18.219], [7.438, 0.364, 22.076], [5.685, 3.127, 23.848], [9.187, 3.124, 23.856], [2.185, 9.753, 22.364], [2.183, 8.38, 23.836], [0.435, 8.34, 21.884], [7.436, 7.086, 23.473], [0.435, 0.367, 22.078], [9.186, 4.496, 22.381], [7.445, 3.087, 21.895], [5.682, 8.382, 23.842], [3.81, 7.697, 18.177], [3.937, 8.341, 21.884], [7.698, 2.039, 17.894], [2.04, 3.609, 18.472], [2.207, 7.311, 20.093], [5.693, 7.33, 19.812], [5.731, 8.673, 18.145], [9.164, 4.768, 20.304], [7.441, 8.336, 21.886], [3.935, 5.613, 22.088], [2.428, 10.262, 16.816], [3.939, 0.367, 22.08], [5.686, 4.501, 22.378], [2.188, 3.127, 23.848], [9.15, 10.028, 20.253], [9.104, 2.011, 20.051], [7.464, 9.897, 18.294], [0.434, 7.088, 23.47], [6.044, 3.386, 16.492], [3.933, 6.319, 19.811], [9.185, 0.68, 23.894], [9.222, 7.238, 19.876], [7.438, 5.613, 22.087], [2.183, 4.5, 22.377], [3.938, 3.089, 21.891], [5.816, 8.421, 16.19], [0.693, 7.579, 18.151], [3.793, 0.906, 16.87], [9.188, 3.101, 13.746], [0.651, 2.206, 14.759], [3.402, 5.415, 11.586], [0.745, 6.762, 15.762], [2.02, 4.058, 16.43], [5.601, 0.81, 16.485], [7.779, 1.611, 15.203], [2.169, 2.953, 15.098], [3.84, 0.519, 11.193], [5.578, 10.076, 14.4], [0.264, 4.887, 18.303], [7.536, 6.909, 15.791], [0.088, 0.12, 15.904], [3.761, 2.294, 18.034], [2.179, 2.027, 19.921]]}, "structure_after_r2SCAN": {"cell_angstrom": [10.5, 10.5, 29.0], "elements": "O O O O O Si Si O Si Si Si Si O O O O O O Si O O O Si O Si Si O Si Si O O O O O O Si O O O O Si O O O O Si Si Si O O O Si Si Si O O O O O O O Si O O O Si O O Si Si O O Hf Hf O Hf Hf O Hf O O O O O Hf O O O O Hf O O Hf Hf Hf Hf Hf O Hf O O Hf Hf O O O O O O O O Hf O O Hf O Hf O O O O O Hf O O Hf O O O O O Hf O O O O Hf O Hf O O O Hf O O O Ge Sr O O Sr O O O Ge Sr Sr O Sr Sr O O", "tags": "111000101010110100111100010011000101110011101011010100111101110001110000212121122211121111122121111122212111222222222221211111122122211121121222111111111111111111", "positions_angstrom": [[7.675, 0.568, 9.926], [1.114, 9.973, 12.071], [7.694, 6.907, 12.335], [3.056, 2.138, 5.219], [9.836, 2.84, 7.511], [6.588, 8.017, 8.468], [9.324, 6.855, 12.464], [6.633, 6.939, 7.264], [2.732, 8.146, 9.276], [5.746, 5.693, 6.776], [6.088, 3.474, 11.212], [9.728, 3.36, 5.957], [9.755, 9.499, 10.205], [10.356, 2.664, 11.828], [7.892, 8.933, 8.314], [6.133, 0.316, 12.035], [4.562, 0.267, 6.386], [6.863, 2.815, 7.452], [6.48, 6.588, 11.358], [2.574, 2.822, 11.235], [7.36, 2.577, 11.677], [6.505, 7.374, 9.94], [1.737, 2.535, 6.052], [1.404, 1.349, 7.128], [3.181, 6.99, 6.632], [0.58, 6.037, 10.008], [0.522, 5.616, 8.461], [4.098, 9.515, 7.253], [10.019, 9.741, 11.802], [3.481, 2.323, 15.113], [2.936, 9.624, 8.404], [5.341, 8.984, 8.142], [10.031, 4.957, 6.082], [1.099, 4.616, 10.554], [1.696, 6.51, 6.23], [0.948, 2.994, 10.79], [3.706, 8.233, 10.562], [2.518, 7.624, 12.778], [3.284, 7.019, 8.266], [5.412, 4.876, 8.137], [3.298, 4.065, 12.083], [0.748, 1.953, 9.506], [6.536, 5.002, 11.009], [1.871, 3.975, 6.821], [4.82, 3.422, 12.214], [6.883, 3.196, 5.857], [3.657, 7.09, 11.791], [6.84, 2.588, 16.229], [3.531, 8.483, 6.13], [5.212, 7.066, 12.259], [0.426, 2.668, 5.096], [2.124, 9.208, 13.243], [5.512, 3.273, 8.252], [0.095, 1.511, 8.084], [9.815, 6.376, 10.958], [9.687, 6.008, 13.758], [1.38, 7.497, 9.908], [9.709, 8.409, 12.642], [6.562, 4.777, 5.727], [2.582, 4.355, 13.467], [8.876, 0.346, 12.258], [8.675, 10.072, 9.142], [9.449, 0.382, 7.986], [4.343, 6.039, 6.052], [8.344, 2.953, 5.249], [7.509, 0.912, 11.525], [5.516, 2.824, 9.801], [1.336, 9.06, 14.593], [0.892, 5.282, 6.922], [4.426, 1.811, 6.01], [4.299, 2.592, 7.433], [5.72, 2.302, 5.162], [7.479, 2.453, 23.261], [0.417, 1.59, 19.605], [2.226, 1.309, 23.68], [0.543, 6.89, 19.647], [3.978, 2.459, 23.261], [5.776, 10.758, 20.097], [9.224, 9.278, 18.216], [2.223, 6.563, 23.688], [0.476, 3.712, 21.682], [9.226, 9.002, 23.63], [5.773, 5.453, 20.035], [2.134, 5.417, 19.985], [4.034, 1.713, 19.807], [5.731, 1.309, 23.684], [3.482, 10.043, 13.126], [3.969, 5.504, 18.174], [9.303, 8.804, 16.259], [7.476, 1.396, 19.568], [0.315, 10.754, 18.095], [0.474, 6.238, 21.874], [3.974, 7.713, 23.258], [2.264, 9.56, 18.352], [9.227, 10.37, 22.152], [5.623, 4.349, 18.235], [7.458, 6.808, 19.675], [5.765, 2.746, 19.477], [9.209, 4.157, 18.502], [7.507, 5.42, 18.091], [9.224, 6.561, 23.691], [0.476, 2.456, 23.261], [5.728, 10.374, 22.156], [4.228, 10.95, 18.233], [5.726, 6.565, 23.688], [2.233, 10.716, 20.01], [7.469, 8.064, 18.072], [0.393, 3.023, 18.052], [7.479, 0.988, 21.863], [5.726, 3.751, 23.636], [9.227, 3.747, 23.644], [2.225, 10.376, 22.152], [2.223, 9.004, 23.624], [0.475, 8.964, 21.671], [7.477, 7.71, 23.26], [0.475, 0.991, 21.866], [9.226, 5.12, 22.169], [7.486, 3.71, 21.682], [5.722, 9.005, 23.63], [3.865, 8.349, 18.069], [3.977, 8.965, 21.672], [7.703, 2.734, 17.676], [2.091, 4.248, 18.274], [2.238, 7.947, 19.933], [5.714, 7.939, 19.726], [5.768, 9.333, 18.118], [9.196, 5.389, 20.085], [7.481, 8.96, 21.674], [3.975, 6.237, 21.875], [2.505, 10.816, 16.583], [3.98, 0.991, 21.868], [5.726, 5.125, 22.166], [2.228, 3.75, 23.636], [9.204, 10.674, 20.042], [9.133, 2.659, 19.823], [7.527, 10.584, 18.083], [0.474, 7.712, 23.258], [6.092, 4.043, 16.239], [3.956, 6.944, 19.641], [9.225, 1.304, 23.682], [9.276, 7.87, 19.722], [7.478, 6.237, 21.874], [2.223, 5.123, 22.165], [3.978, 3.713, 21.679], [5.84, 8.958, 16.169], [0.735, 8.229, 17.995], [3.822, 1.519, 16.706], [9.224, 3.487, 13.638], [0.624, 2.682, 14.778], [3.427, 5.535, 11.321], [0.724, 7.039, 15.794], [2.057, 4.679, 16.202], [5.621, 1.444, 16.335], [7.746, 2.16, 14.993], [2.144, 3.458, 14.965], [3.885, 0.573, 11.099], [5.542, 10.491, 14.408], [0.29, 5.567, 18.055], [7.442, 7.28, 15.892], [0.196, 0.454, 15.636], [3.787, 2.956, 17.808], [2.227, 2.68, 19.714]]}, "run_times": ["melt and quench of 2 cells with the learned potential PET-MAD, 64 runs (162 atoms): 2,434 to 6,188 s each on 4 vCPUs (AMD EPYC, Intel Xeon).", "r²SCAN relaxation, 128 runs (162 atoms): 106 to 1,242 s each on 16 vCPUs (AMD EPYC, Intel Xeon).", "HSE06 single point, 4 runs (162 atoms): 413 to 866 s each on 16 vCPUs (AMD EPYC, Intel Xeon)."]}